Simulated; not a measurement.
{"formula": "CaScIrO6", "space_group": "P-31c", "property": "orbital make-up of the electronic states", "method": {"name": "r²SCAN, with Löwdin's projections of the states", "program": "our DFT code", "known_error": "In our tests on 61 crystals, our DFT code and VASP agreed within 0.05 eV on a centre and 1 point on a share nine times in ten, but another choice of orbitals often changes a share by 10 to 60% of itself, and typically moves a centre by 0.1 eV, or by 0.3 for an early metal's d and 0.7 for a metal's p."}, "notes": ["Our DFT code projects the states on free atoms' orbitals, made orthogonal by Löwdin's method, and our own script averages over energy, so counts and shares are approximate.", "A shell's centre is the mean energy of the middle 80% of its filled states, over all its element's atoms, and its marks are the means around their 10% and 90% points. Its count includes its share of the bonds, so a formally empty shell has one too.", "What a shell has below the lowest energy that is counted, as in the 2s bands of N, O and F, is left out, so its count can be short.", "Energies are from the Fermi level, and states are counted down to −12 eV. A shell may have gaps between its marks, so its centre is a mean and needn't be a level. Weight in a distant band can pull a mark far out, and the centre too.", "Densities of states are of both spins, and are converged to about 5%, except beside narrow peaks and in dips. Those at the Fermi level are averaged over about 0.1 eV, so beside a steep edge they take in its tail.", "The rest of the states lies in shells that aren't named, such as most elements' outer s, or in no orbital, as between the atoms. Most metals' empty p shells aren't projected on, so their neighbours' counts and shares take in part of that weight.", "The empty d shell of Ca is projected on for the shares, and not for the counts.", "The d shells of Ca and Sc are wide enough to take in part of the neighbours' states, so their weight in the filled states and at the Fermi level can be too high.", "These states are calculated without spin–orbit coupling, which would split Ir 5d.", "The remaining notes are on the crystal's structure and ground state.", "Without a U, r²SCAN can turn an insulating oxide or halide with moments into a metal.", "The magnetic orders were compared without spin–orbit coupling, which is strong on Ir, and can change which is lowest.", "r²SCAN can give a metal moments that are too large, or that the real one lacks, and can choose the wrong order."], "caution": "The crystal's structure or ground state is in some doubt; see the notes after the results.", "structure": {"cell": {"a": 5.27, "c": 9.759}, "sites": [["Ca", "2b", 0, 0, 0], ["Sc", "2c", "1/3", "2/3", 0.25], ["Ir", "2d", "2/3", "1/3", 0.25], ["O", "12i", 0.0279, 0.3771, 0.6409]], "relaxed_in": "r²SCAN", "starting_structure": "a calculated one from the Alexandria database"}, "values": {"filled_shells": {"Sc 3d": {"electrons_per_atom": 1.2, "centre_eV": -3.23, "lower_mark_eV": -6.2, "upper_mark_eV": -1.3}, "Ir 5d": {"electrons_per_atom": 5.8, "centre_eV": -5.82, "lower_mark_eV": -6.7, "upper_mark_eV": -1.2}, "O 2p": {"electrons_per_atom": 4.9, "centre_eV": -2.83, "lower_mark_eV": -6.1, "upper_mark_eV": -1.1}}, "states_at_the_fermi_level_per_eV_per_atom": 0.45, "mean_states_per_eV_per_atom_in_ranges_from_the_fermi_level": {"−1.5 to 0 eV": 0.48, "−0.3 to 0 eV": 0.38, "0 to 0.3 eV": 0.37, "0 to 1.5 eV": 0.3}, "shares_at_the_fermi_level_percent": {"O 2p": 62, "Ir 5d": 33, "Sc 3d": 1, "Ca 3d": 1, "the rest": 2}, "states_at_the_fermi_level_per_eV_per_atom_of_its_element": {"Ca 3d": 0.037, "Sc 3d": 0.054, "Ir 5d": 1.34, "O 2p": 0.42}}, "ground_state": {"method": "r²SCAN", "program": "our DFT code", "energy_above_hull_meV_per_atom": 92, "magnetic_order": "ferromagnetic"}, "notes_on_the_results": {"notes": ["Within 1.5 eV of the Fermi level the density of states, per eV and atom and averaged over about 0.1 eV, is highest (1.21) at −1.30 eV. It stays above half of that from −2.78 to −1.12 eV, which reaches beyond those 1.5 eV. Within 1.5 eV of the Fermi level it is lowest (0.000) at the upper end of that range.", "The remaining notes are on the crystal's structure and ground state.", "The Ir ions lie on a symmetry axis and, by a rough count from the net moment, may have their d level partly filled. Uniform strains that split it led to no clearly lower state, but no run started from a Jahn–Teller distortion that alternates from ion to ion. So r²SCAN could have missed a gap that needs such a distortion, or an order of the orbitals or charges."]}, "run_times": {"this_property": ["Our DFT code, r²SCAN single point with density of states, 2 runs (18 atoms, 256 k-points, 1,575-point k-mesh for the density of states, spin-polarised): 48 to 63 s each on 16 vCPUs (AMD EPYC).", "Of these, the runs added for the analysis of the shells (methods run: r²SCAN) used 13 vCPU-minutes.", "Of these, the runs added for the analysis of the Fermi level (methods run: r²SCAN) used 17 vCPU-minutes.", "A calculation may also rest on runs that weren't added for it."]}}